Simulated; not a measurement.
{"formula": "Hf", "space_group": "P6_3/mmc", "property": "the elastic constants, and the bulk, shear and Young's moduli", "method": {"name": "small strains, starting from the crystal as relaxed in BEEF-vdW", "program": "VASP 6.6.1", "run_in": "BEEF-vdW", "as_run": ["VASP strained the relaxed crystal, in BEEF-vdW."], "in_general": "The cell is strained slightly along each independent direction, its atoms are relaxed, and the elastic constants are read from the stresses, in the ground state's own method and magnetic order. The moduli are Hill's means for a dense polycrystal at 0 K. They say how a perfect crystal gives at first, and nothing of when it yields or breaks. Our DFT code, VASP or ABINIT gives the forces and stresses, and our own scripts fit the constants to them. Outside our DFT code they also relax the atoms, and they correct VASP's stress for its cutoff."}, "notes": ["VASP strained the relaxed crystal, in BEEF-vdW."], "structure": {"cell": {"a": 3.202, "c": 5.067}, "sites": [["Hf", "2c", "1/3", "2/3", 0.25]], "relaxed_in": "BEEF-vdW", "starting_structure": "a measured one from the Crystallography Open Database"}, "values": {"bulk_modulus_in_GPa": 112, "shear_modulus_in_GPa": 58, "Young's_modulus_in_GPa": 148}, "notes_on_the_results": {"notes": ["Elastic constants in GPa (atoms relaxed under strains of about 2%, x along a and y in the plane of a and b): C₁₁ = 189, C₁₂ = 74.2, C₁₃ = 69.7, C₃₃ = 203, C₄₄ = 55.5.", "A polycrystal, by Hill's mean: bulk modulus 112 GPa, shear modulus 58.0 GPa, Young's modulus 148 GPa, Poisson's ratio 0.28."]}, "run_times": {"this_calculation": ["The learned potential PET-OMat, finite-difference Hessian to precondition DFT's relaxation, 4 runs (2 atoms): 1 to 10 s each on 4 vCPUs (AMD EPYC), summing to 21 s.", "VASP, BEEF-vdW relaxation in a fixed cell for the elastic constants, 4 runs (2 atoms, 10,000 k-points): from 68 s (1 step) to 11 min (3 steps) on 16 vCPUs, summing to 23 min.", "Together these used 6.1 vCPU-hours."]}}